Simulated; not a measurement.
{"formula": "LaRh2Al2", "space_group": "I4/mmm", "property": "optical response and colour of a metal", "method": {"name": "r²SCAN", "program": "dft", "known_error": "In our tests on 21 metals, its reflectance near 633 nm missed the measured one by 4 percentage points in the median, but by 19 to 28 in copper, TiN and AuAl₂, and in an earlier test by 38 in VN."}, "notes": ["The spectrum is that of independent particles, without local fields or spin–orbit coupling. The free electrons' damping isn't calculated, but taken as 0.1 eV. The transitions between bands are smeared by 0.1 eV, and their lifetimes, which would smooth peaks and dips, are left out.", "A reflectance is a flat surface's at normal incidence, and the colour is that of its mirror reflection in daylight. They and ε are means over polarisations. The film is free-standing and has that mean ε, and the sunlight is AM1.5G. The sphere is far smaller than the wavelength, and a value for a range is a mean over photon energy. The dip is the lowest clear local minimum from 390 to 750 nm, and its place is only rough.", "r²SCAN misplaces the f levels of La, so the transitions from or to them are unreliable.", "The lowest plasmon is taken as the first energy at which ε₁ rises through zero with an ε₂ under 2, or under 5 if that zero is sharp. The strongest peak of energy loss can lie far higher. Over 8 eV ε₁ often grazes zero, so the plasmon can be many eV wide, and another zero could have counted. Its energy hasn't been tested against measurement."], "caution": "The crystal's structure or ground state is in some doubt; see the notes after the results.", "structure": {"cell": {"a": 4.271, "c": 20.77}, "sites": [["La", "4e", 0, 0, 0.1313], ["Rh", "4d", 0, 0.5, 0.25], ["Rh", "4e", 0, 0, 0.4317], ["Al", "4c", 0, 0.5, 0], ["Al", "4e", 0, 0, 0.3082]], "relaxed_in": "r²SCAN", "starting_structure": "a calculated one from the Alexandria database"}, "values": {"unscreened_plasma_energy_of_free_electrons_eV": 3.57, "least_unscreened_plasma_energy_over_polarisations_eV": 1.68, "polarisation_of_plasmon_and_onset": "across c", "lowest_plasmon_eV": 13.5, "interband_onset_eV": null, "reflectance_percent": {"450 nm": 49, "550 nm": 55, "633 nm": 57, "650 nm": 58}, "permittivity_at_633_nm": {"ε1": -3.6, "ε2": 18}, "dip_in_reflectance": {"wavelength_nm": 410, "reflectance_percent": 47}, "interband_ε2": {"0.5 eV": 85, "0.75 eV": 61, "1 eV": 40, "1.25 eV": 27, "1.5 eV": 21, "2 eV": 18, "3 eV": 12, "5 eV": 5.7}, "plasmonic_quality_−ε1/ε2_at_633_nm": 0.2, "colour_CIELAB": {"L*": 79, "a*": 0, "b*": 5, "C*": 5}, "sunlight_absorbed_by_an_opaque_piece_percent": 39, "daylight_through_a_10_nm_film_percent": 27, "width_of_hyperbolic_range_eV": 0.0, "absorption_of_a_small_sphere_in_water_um2_per_um3": {"400 to 700 nm": 19, "700 to 1350 nm": 5.5}, "mean_interband_ε2_from_800_to_2500_nm": 44}, "ground_state": {"method": "r²SCAN", "program": "dft", "energy_above_hull_meV_per_atom": 65, "magnetic_order": "none"}, "notes_on_the_results": {"notes": ["The free electrons' plasma energy is 3.57 eV (4.2 across c and 1.7 along c). The plasmon is given for light polarised across c, where the crystal conducts best. That polarisation's ε₁ first rises through zero at 5.92 eV, but with an ε₂ of 3.6 that is too damped to count as a plasmon. With such a loss a zero counts only if its width is under a fifth of its energy, and this one's width is 1.34 eV. The lowest zero that is sharp, or has little loss, is the plasmon at 13.50 eV.", "Up to 8 eV, the mean ε₂ of the transitions between bands has a local peak of 5.4 at 6.4 eV. For light polarised across c, the ε₂ of the transitions between bands is already over 1 at 0.3 eV, the lowest energy that is looked at, so no onset is given. A clear window, in which it stays under 1 just above the plasmon, is looked for only where the plasmon lies under 5 eV.", "The absorption of a small sphere of it in water has no strong, clear peak between 0.5 and 5 eV, but rises to 87 μm² per μm³ by 5 eV. The sphere's plasmon needs ε₁ near −3.5 and a small ε₂.", "From 6.35 eV to 7.40 eV, ε₁ is negative for one polarisation and positive for another, and that is the widest of several such stretches. But to count as hyperbolic it has to be larger in size than ε₂ in both, and no such range is 0.05 eV wide. Within that stretch it comes nearest at 6.88 eV, where ε is 0.63 + 4.5i across c and −2.4 + 4.1i along c.", "The remaining notes are on the crystal's structure and ground state.", "Another structure of this formula, one from OQMD in space group P4/nmm, lies 22 meV per atom below the crystal."]}, "run_times": {"this_property": ["r²SCAN single point with independent-particle optics (10 atoms, 400 k-points, 200-point k-mesh for the optics, 154 bands, k·p interpolation between the k-points): 2.2 min on 4 vCPUs (AMD EPYC)."]}}